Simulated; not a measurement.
{"formula": "BaAgIn", "space_group": "Pnma", "property": "relaxed structure and formation energy", "method": {"name": "r²SCAN", "program": "dft", "known_error": "On alloys and other crystals with few anions or none in our tests, it missed measured formation enthalpies by 0.05 eV per atom and volumes by 1.5% on average. Its competing phases and elements may have used any of our builds. Put on one zero, their energies agreed within 0.13 meV per atom in nine of ten, but about one magnetic run in fifty ended in another state."}, "notes": ["A learned potential took the relaxation's first steps, and DFT finished it. No distortion of lower symmetry was looked for, except any that an order of spins or orbitals brings, so the crystal may be unstable against one.", "The hull is built from a list of measured and predicted phases of these elements, in the same method. Most of those were relaxed by a learned potential and then loosely by DFT, which in a few left the potential's cell as it was.", "In our tests the cohesive energies of 22 transition metals missed by 0.4 eV per atom on average, and a compound carries its elements' errors in proportion.", "The states at the Fermi level are averaged over about 0.1 eV.", "The formation energy is relative to bcc Ba, fcc Ag and tetragonal In.", "Our list of phases has no other structure of this formula, so none was compared."], "structure": {"cell": {"a": 8.101, "b": 5.105, "c": 8.632}, "sites": [["Ba", "4c", 0.0315, 0.25, 0.18], ["Ag", "4c", 0.298, 0.25, 0.8849], ["In", "4c", 0.1525, 0.25, 0.5683]], "relaxed_in": "r²SCAN", "before_relaxation": {"source": "a calculated one from the Alexandria database", "space_group": "Pnma", "cell": {"a": 8.146, "b": 5.13, "c": 8.784}, "sites": [["Ba", "4c", 0.0274, 0.25, 0.1843], ["Ag", "4c", 0.2959, 0.25, 0.8885], ["In", "4c", 0.1561, 0.25, 0.5689]]}}, "values": {"formation_energy_eV_per_atom": -0.427, "energy_above_hull_meV_per_atom": 46, "cohesive_energy_eV_per_atom": 2.86, "band_gap_eV": 0.0, "states_at_fermi_level_per_eV_per_atom": 0.31, "unenhanced_sommerfeld_coefficient_mJ_per_K2_per_mol_of_atoms": 0.73, "density_g_per_cm3": 6.7, "volume_Å3_per_atom": 29.75, "magnetic_order": "none", "dimensions_of_bonding": 3, "is_polar": false, "nearest_neighbours_Å": {"Ag–In": 2.9, "Ba–Ag": 3.34}, "neighbours": {"Ba": "5 Ag (1 at 3.34, 2 at 3.40 and 2 at 3.74 Å), 6 In (1 at 3.49, 2 at 3.67 and 3 at 3.74 Å) and 2 Ba at 4.05 Å", "Ag": "4 In (1 at 2.90, 1 at 2.98 and 2 at 3.03 Å) and 5 Ba (1 at 3.34, 2 at 3.40 and 2 at 3.74 Å)", "In": "4 Ag (1 at 2.90, 1 at 2.98 and 2 at 3.03 Å), 6 Ba (1 at 3.49, 2 at 3.67 and 3 at 3.74 Å) and 2 In at 3.74 Å"}, "lowest_mixture_of_other_formulas": [{"formula": "BaAg2", "space_group": "P6/mmm", "share_of_atoms": 0.5, "formation_energy_eV_per_atom": -0.291, "structure_is_from": "the Materials Project"}, {"formula": "BaIn2", "space_group": "Imma", "share_of_atoms": 0.5, "formation_energy_eV_per_atom": -0.655, "structure_is_from": "the Materials Project"}], "energy_above_that_mixture_meV_per_atom": 46}, "notes_on_the_results": {"notes": ["The BaAg₂ in the mixture lies 7 meV per atom below a measured form, which is in space group Imma (COD 2009180).", "No lower state came from starting with parallel spins."]}, "run_times": {"relaxation_and_ground_state": ["The learned potential PET-MAD, first guess at the structure, which DFT may not use (12 atoms): 22 s on 4 vCPUs (AMD EPYC).", "r²SCAN single point, 4 runs (12 atoms): from 18 s (90 k-points, light settings) to 42 s (90 k-points, spin-polarised, light settings) on 4 vCPUs (Intel Xeon), summing to 2.0 min.", "r²SCAN single point (12 atoms, 240 k-points): 12 s on 16 vCPUs (Intel Xeon).", "r²SCAN relaxation (12 atoms, 120 k-points, 7 steps): 30 s on 16 vCPUs (Intel Xeon).", "r²SCAN single point with band energies, 2 runs (12 atoms, 128 k-points): 20 s (bands at 137 k-points) and 31 s (bands at 392 k-points) on 16 vCPUs (Intel Xeon).", "r²SCAN single point with band energies, 2 runs (12 atoms, 128 k-points): 42 s (bands at 19 k-points) and 44 s (bands at 22 k-points) on 4 vCPUs (Intel Xeon).", "Together these used 40 vCPU-minutes."]}}